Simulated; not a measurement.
{"formula": "Sr2CaPd7Pt2", "space_group": "R-3m", "property": "electric field gradients and quadrupole couplings", "method": {"name": "r²SCAN", "program": "our DFT code", "known_error": "These runs use our DFT code's usual PAW data, as the ground state did."}, "notes": ["The gradients are for atoms at rest. Vzz is the tensor's principal value of largest size. A coupling is the size of eQVzz/h, for the isotope's tabulated quadrupole moment Q (Stone, IAEA, INDC(NDS)-0833, 2021). A site's number counts its element's sites in the structure's order.", "Spin–orbit coupling is left out, which can move the gradients at and beside Pt. In our tests it moved some heavy elements' by next to nothing, and Bi's in Bi₂Se₃ by over half.", "We haven't compared a gradient at Pt with measurement, so the known error doesn't cover it.", "The gradients are those of the magnetic state, whose order, uneven filling of the orbitals or slight distortion can give a site a gradient or an asymmetry that the structure's symmetry forbids. Where it makes a site's atoms differ, the largest is given. An NQR line leaves out the hyperfine field of that order, which would split it."], "caution": "Some of these results are doubtful; see the notes after them.", "values": {"sites": {"Sr": {"Vzz_1e21_V_per_m2": 0.88, "asymmetry": 0.0, "isotope": "87Sr", "quadrupole_coupling_size_MHz": 6.47, "highest_NQR_line_MHz": 1.08}, "Ca": {"Vzz_1e21_V_per_m2": 4.0, "asymmetry": 0.0, "isotope": "43Ca", "quadrupole_coupling_size_MHz": 3.94, "highest_NQR_line_MHz": 0.845}, "Pd1": {"Vzz_1e21_V_per_m2": -10.6, "asymmetry": 0.0, "isotope": "105Pd", "quadrupole_coupling_size_MHz": 170, "highest_NQR_line_MHz": 50.9}, "Pd2": {"Vzz_1e21_V_per_m2": -6.11, "asymmetry": 0.36, "isotope": "105Pd", "quadrupole_coupling_size_MHz": 97.4, "highest_NQR_line_MHz": 28.5}, "Pt": {"Vzz_1e21_V_per_m2": -4.81, "asymmetry": 0.0, "Vzz_axis": "along c"}}}, "structure": {"cell": {"a": 5.437, "c": 26.816}, "sites": [["Sr", "6c", 0, 0, 0.1389], ["Ca", "3a", 0, 0, 0], ["Pd", "3b", 0, 0, 0.5], ["Pd", "18h", 0.166, 0.834, 0.2516], ["Pt", "6c", 0, 0, 0.3327]], "relaxed_in": "r²SCAN", "starting_structure": "a calculated one from the Open Quantum Materials Database"}, "ground_state": {"method": "r²SCAN", "program": "our DFT code", "energy_above_hull_meV_per_atom": 95, "magnetic_order": "ferromagnetic", "kind_of_order_is_decided_in_this_method": false}, "notes_on_the_results": {"notes": ["At Pt, a coarser mesh of k-points changes the gradient by 7%.", "By Löwdin's projections in our DFT code, Pt's d orbitals hold 9.10 electrons, and dxy + dx²−y² − (dxz + dyz)/2 − dz² is +0.24, with z along the axis of Vzz. These counts move charge from anions to cations, so they compare only between sites with like neighbours, and to about 0.03 electron. A positive imbalance makes Vzz more positive, but uneven p orbitals, which aren't counted, often outweigh it.", "The gradient at Pd1, Pd2 and Pt is what is left of large parts that cancel. In our repeats of gradients over 0.3 × 10²¹ V/m² that passed our other checks, our DFT code's and VASP's sizes differed by over a quarter at 3 of 36 sites of Pd.", "At Sr, Ca, Pd1 and Pd2, a coarser mesh of k-points may change the gradient by up to a quarter, or by 0.04 × 10²¹ V/m² where it is small.", "The remaining notes are on the crystal's structure and ground state.", "The magnetic order is undecided, since the lowest states are too close to rank with confidence. DFT often gives a metal weak moments that the real one lacks, so this one's may not be real.", "The moments vanish in a run with spin–orbit coupling, so the magnetic order that is given may exist only without it."]}, "run_times": {"this_property": ["Our DFT code, r²SCAN single point with electric field gradients (12 atoms, 864 k-points, spin-polarised): 1.7 min on 16 vCPUs (Intel Xeon).", "Our DFT code, r²SCAN single point with electric field gradients on a coarser k-mesh as a check (12 atoms, 500 k-points, spin-polarised): 1.9 min on 4 vCPUs (Intel Xeon).", "Our DFT code, r²SCAN single point (12 atoms, 500 k-points, spin-polarised): 68 s on 16 vCPUs (Intel Xeon).", "Together these used 53 vCPU-minutes."]}}